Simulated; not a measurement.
{"material": "amorphous Sb₃₆Ge₁₄Te₅₀", "nominal_atomic_percent": {"Ge": 14.0, "Sb": 36.0, "Te": 50.0}, "how_its_cells_were_made": "A learned potential (a NEP) cooled 6 melts of about 100 atoms (starting temperature 1200 K) at 0.7 to 2.1 K/ps, under 0.3 GPa, and another, PET-MAD, annealed them. VASP, in r²SCAN+rVV10 without spin, then relaxed each glass's atoms and volume at 0 K. The melts were cooled under a load, which was chosen to bring six trial glasses near their measured densities. So fast a quench leaves more disorder than a real glass has, and the composition may really crystallise or unmix.", "cell": "Number 1 of 6. One cell's values scatter about the glass's.", "atoms_in_the_cell": {"Ge": 14, "Sb": 36, "Te": 50}, "structure": {"method": "A learned potential's quench, last relaxed in r²SCAN+rVV10 by our DFT code.", "cubic_cell_side_angstrom": 15.004, "positions_angstrom": {"Ge": [[10.95, 3.91, 3.05], [8.12, 2.78, 3.99], [8.44, 13.86, 14.01], [4.71, 4.77, 10.39], [11.41, 5.15, 14.44], [12.98, 10.64, 5.08], [10.17, 3.94, 6.89], [10.86, 1.4, 14.73], [7.3, 6.21, 14.78], [3.56, 8.55, 0.17], [4.57, 12.24, 8.54], [10.78, 7.34, 13.37], [4.12, 7.5, 8.29], [14.57, 8.92, 11.87]], "Sb": [[8.8, 3.43, 12.0], [3.59, 3.05, 3.55], [9.14, 9.28, 6.79], [2.49, 14.57, 6.18], [9.56, 0.57, 8.29], [5.75, 1.11, 10.36], [5.84, 5.27, 6.07], [3.5, 14.67, 11.7], [14.91, 12.53, 11.87], [8.37, 11.91, 5.91], [3.23, 7.43, 4.27], [13.97, 13.8, 1.89], [5.92, 14.85, 14.02], [7.84, 12.62, 10.16], [13.01, 1.43, 6.08], [1.79, 10.53, 6.56], [6.16, 9.31, 11.56], [3.56, 5.44, 0.05], [4.12, 2.78, 8.65], [8.34, 11.07, 14.58], [5.53, 14.36, 3.04], [1.42, 2.28, 9.64], [3.23, 6.93, 11.28], [13.94, 0.08, 12.86], [12.9, 7.11, 6.74], [12.02, 5.16, 10.35], [6.58, 1.5, 1.35], [10.91, 10.9, 8.47], [1.98, 12.7, 13.92], [14.41, 3.33, 0.93], [10.63, 9.23, 0.29], [13.78, 9.62, 1.49], [6.76, 8.93, 2.75], [1.57, 5.25, 12.9], [0.93, 7.86, 9.67], [12.17, 13.61, 14.62]], "Te": [[14.83, 8.76, 4.01], [12.55, 4.17, 5.29], [1.61, 14.46, 9.52], [6.71, 10.51, 8.62], [4.17, 11.9, 5.81], [2.32, 2.17, 12.42], [9.11, 14.9, 1.4], [9.65, 1.01, 5.43], [6.43, 14.38, 8.15], [12.43, 1.73, 2.23], [6.26, 8.84, 14.61], [11.15, 8.58, 4.88], [0.76, 4.17, 3.6], [12.08, 7.97, 11.12], [13.43, 9.6, 8.11], [9.12, 7.25, 1.63], [10.52, 6.35, 8.21], [3.57, 2.62, 0.72], [1.47, 6.28, 1.85], [9.23, 3.66, 0.03], [9.6, 0.43, 12.17], [11.13, 12.75, 6.34], [11.94, 11.48, 2.62], [2.84, 5.54, 6.81], [14.45, 5.29, 9.04], [8.05, 11.36, 3.04], [5.5, 12.08, 11.83], [5.9, 2.17, 5.38], [8.13, 2.96, 8.92], [12.84, 3.34, 13.23], [3.83, 9.84, 2.52], [6.47, 6.2, 9.07], [2.69, 10.07, 13.13], [12.96, 11.11, 13.42], [0.83, 11.69, 1.45], [5.94, 3.64, 12.55], [12.18, 1.9, 8.75], [8.88, 10.21, 11.89], [8.66, 5.28, 5.02], [2.37, 10.55, 9.34], [5.04, 12.76, 0.7], [5.2, 5.65, 3.16], [0.62, 0.54, 0.11], [0.79, 2.01, 6.38], [2.78, 0.1, 3.33], [12.61, 5.66, 1.72], [0.23, 12.88, 6.03], [5.48, 8.32, 6.0], [14.8, 7.23, 13.9], [8.49, 6.55, 12.34]]}}, "density": {"method": "The volume that VASP's r²SCAN+rVV10 gave after the learned potential's quench.", "known_error": "It was about 4% under the measured density in 32 chalcogenide glasses and films.", "g_per_cm3": 5.79}, "thermal_conductivity": {"method": "Calculated by the harmonic theory of Allen and Feldman, in r²SCAN+rVV10 without spin, by our plane-wave PAW DFT code. That relaxed the cell's atoms again at its volume, to 0.003 eV/Å, and found its force constants by perturbation theory, at 300 eV and Γ. They were interpolated to 4×4×4 wavevectors. The long-ranged forces of the Born charges are left out in this cell, where the filled and empty levels at that k-point, which may be a defect's, lie within 0.5 eV, and the levels there are smeared by 0.05 eV. A mode's diffusivity sums its couplings to the others by the heat flux, and we gave that sum's delta function a Gaussian's standard deviation of 0.29 meV, which is four spacings of the lower half of the modes. The modes have Bose–Einstein statistics, and the structure is frozen at every temperature. Anharmonicity, the long free paths of sound waves, any electrons' heat and a film's interfaces are left out.", "known_error": "It usually reads low, and it failed its check on changes. For about 35 chalcogenide glasses and films at room temperature, it gave a median of about 0.75 of the measured value, and 0.6 to 1.15 for eight in ten. Most bulk selenides read about 0.7, as did Ge₂Sb₂Te₅, the best-measured film, while one laboratory's films and two Te-rich glasses mostly read high. It followed the changes among bulk Ge–Ga–Se glasses, but among like tellurides it did worse than assuming none. Other temperatures are unchecked, and many such glasses soften or crystallise below 600 K.", "at_300_k_w_per_m_k": 0.153, "along_x_y_and_z_at_300_k_w_per_m_k": [0.149, 0.159, 0.152], "by_temperature_w_per_m_k": {"100 K": 0.143, "150 K": 0.149, "200 K": 0.152, "250 K": 0.153, "300 K": 0.153, "400 K": 0.154, "500 K": 0.154, "600 K": 0.155}}, "notes_on_the_results": {"remarks": ["4 of the 6 melts showed Bragg peaks at first, and ended amorphous only when cooled again, faster."]}, "run_times": ["r²SCAN+rVV10 relaxation, perturbation theory and Allen–Feldman sums in our DFT code (100 atoms): 2,855 s on 16 vCPUs (AMD EPYC)."]}